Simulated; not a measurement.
{"formula": "Ca2YNbO6", "space_group": "P2_1/c", "property": "lattice thermal conductivity", "of": {"temperature_K": 600}, "method": {"name": "the phonons' Boltzmann equation with three-phonon, four-phonon and isotope scattering, and wave-like tunnelling between branches, on forces from r²SCAN", "program": "Our DFT code, phono3py 4.13 and FourPhonon 1.3, with our own scripts for the force constants", "known_error": "In our tests near 300 K, some in PBEsol, crystals that were too anharmonic for this method or had imaginary modes came out at 0.3 to 4 times the measured value."}, "notes": ["The crystal is taken as perfectly ordered, and any mixing of its elements on one kind of site, as in a solid solution, would usually lower the conductivity, and greatly if their masses differ widely.", "An element's sites are numbered in the order in which the structure lists them.", "Wavevectors q are in the reciprocal axes of the conventional cell.", "The remaining notes are on the crystal's structure and ground state.", "In a wide-gap oxide of Ti, V, Nb, Ta, Mo or W, the gap in r²SCAN is typically 0 to 15% below the measured edge of absorption, by our tests."], "caution": "Some of these results are doubtful; see the notes after them.", "values": {"conductivity_W_per_m_K": null}, "structure": {"cell": {"a": 5.582, "b": 5.817, "c": 9.787, "beta": 124.66}, "sites": [["Ca", "4e", 0.2618, 0.0546, 0.7465], ["Y", "2a", 0, 0, 0], ["Nb", "2d", 0.5, 0, 0.5], ["O", "4e", 0.1531, 0.0489, 0.2666], ["O", "4e", 0.2655, 0.6835, 0.0548], ["O", "4e", 0.3877, 0.2148, 0.0663]], "relaxed_in": "r²SCAN", "starting_structure": "a calculated one from the Materials Project"}, "ground_state": {"method": "r²SCAN", "program": "our DFT code", "energy_above_hull_meV_per_atom": 10, "magnetic_order": "none"}, "notes_on_the_results": {"notes": ["The conductivity isn't settled, since at 600 K the calculated widths of its phonons are on average 9.0% of their frequencies, and we trust this perturbation theory only up to 8%. Without four-phonon scattering, whose calculated rates are unsure once they are so high, the mean width would be 6.0%. The fitted force constants give no imaginary phonon.", "The solution itself came to 1.78 W/(m K), as a mean over directions. That and the figures below may be far off, and count as no values. In our tests, crystals that were too anharmonic mostly came out at 0.4 to 0.9 times their measured conductivities, but CuI at 4 times. The force constants were fitted to the forces in 70 randomly displaced supercells, with Born charges found by perturbation theory in our DFT code with r²SCAN.", "By direction, the solution came to 1.74 W/(m K) along a, 1.71 along b and 1.76 along c, and its principal values are 1.70, 1.71 and 1.94. The lowest lies 24° from a.", "The heat capacity is 2.98 MJ/(m³ K). In displacements as large as classical thermal motion's, the cubic forces are 22% of the harmonic ones. The strongest bonds set that figure, which says little of a loosely held atom. Over all the modes, most of which carry little heat, the phonons' widths are on average 9.0% of their frequencies, and would be 6.0% without four-phonon scattering. Four-phonon collisions make 27% of the scattering of those that carry the heat.", "Half of the heat is carried by phonons below 67 cm⁻¹, and nine tenths below 281, in a spectrum that reaches 766. Half is carried by free paths of over 5.9 nm, in modes that hold 0.45% of the heat capacity. Half is carried by phonons that are faster than 3.4 km/s, and half by those that live longer than 1.6 ps. These medians follow whichever modes still carry the heat, so more scattering can raise them.", "By frequency, in steps of 50 cm⁻¹ from zero, the shares of the heat are 27, 38, 10, 7, 5, 4, 2 and 3%, with 4% above 400. By branch, counted from the lowest at each wavevector, the first 6 carry 22, 22, 20, 2, 1 and 1%, and the other 54 together 31%.", "These are the 8 modes with the largest shares of the heat on this mesh of 315 wavevectors, each with its number of equivalent wavevectors, its frequency, speed and lifetime, and their joint share: branch 3 at q = (0, 0, 1/5), ×2, 63 cm⁻¹, 7.3 km/s, 4.5 ps, 4.9%; branch 3 at q = (0, 1/7, 0), ×2, 63 cm⁻¹, 7.4 km/s, 2.9 ps, 3.6%; branch 3 at q = (1/9, 0, 0), ×2, 56 cm⁻¹, 6.6 km/s, 4.0 ps, 3.5%; branch 1 at q = (0, 1/7, 0), ×2, 33 cm⁻¹, 3.9 km/s, 8.3 ps, 2.9%; branch 1 at q = (1/9, 0, 0), ×2, 32 cm⁻¹, 4.0 km/s, 8.5 ps, 2.8%; branch 3 at q = (0, 1/7, 1/5), ×4, 86 cm⁻¹, 6.6 km/s, 1.6 ps, 2.5%; branch 2 at q = (1/9, 0, −1/5), ×2, 32 cm⁻¹, 4.1 km/s, 7.3 ps, 2.4%; branch 1 at q = (1/9, 0, −1/5), ×2, 32 cm⁻¹, 3.9 km/s, 7.5 ps, 2.2%. The modes nearest Γ also stand for the longer waves that the mesh misses, so their shares, and those of the lowest frequencies, depend on the mesh. The four-phonon rates are sampled at random, so the lifetime and share of a mode that is scattered mostly that way can be far off.", "It would be 25% higher without four-phonon scattering, the same with one isotope of each element, and the same by relaxation times, which treat every collision as resisting the flow. Tunnelling between modes gives 51% of it, or 0.91 W/(m K), which is left out of the shares of the heat above. Our own correction for the longest sound waves, which phono3py's mesh samples poorly, gives 9% of the conductivity. In grains of 100 nm, whose walls scatter every phonon, it is 1.68 W/(m K), or 94% as much. That includes 0.91 W/(m K) of tunnelling, which was calculated again with the walls' scattering added to the modes' widths. Of the heat in those grains, tunnelling aside, half is carried below 79 cm⁻¹ and nine tenths below 296, and the lowest three branches carry 60%. With tunnelling, the conductivity within such a grain is 1.66 W/(m K) along a, 1.62 along b and 1.66 along c. Tunnelling isn't calculated again for the mean values without four-phonon scattering and with one isotope of each element, but is held at 0.91 W/(m K).", "By the fitted force constants, the lowest optical mode at Γ is 80 cm⁻¹, with 58% of its kinetic energy on O (36% on O2 and 19% on O3), 22% on Ca and 14% on Y; and the lowest mode of the waves that double the cell, at q = (1/2, 1/2, 1/2), is 56 cm⁻¹, with 40% of its kinetic energy on Ca, 36% on O (17% on O2 and 15% on O3) and 14% on Y. A mode can be low because its atoms are heavy, so these shares needn't show which atom is held most loosely.", "At 600 K its phonons are strongly damped. Heat then also shifts their frequencies, which is left out, and can change the value by a third or more.", "A separate calculation of its harmonic spectrum, by frozen waves, found no imaginary mode at its own wavevectors.", "The remaining notes are on the crystal's structure and ground state.", "An estimate puts this formula's other structure higher. It rests on a stored DFT result in VASP's r²SCAN, shifted by a fit to the scale of our DFT code's r²SCAN. Only the shift depends on a structure that a learned potential relaxed."]}, "run_times": {"this_property": ["Drawing of randomly displaced supercells: 2 s on 4 vCPUs (AMD EPYC).", "Our DFT code, r²SCAN single point, 74 runs: from 7 s (80 atoms, 4 k-points) to 24 s (100 atoms, 2×2×2 k-mesh) on 16 vCPUs, summing to 16 min.", "Our DFT code, r²SCAN DFPT permittivity and Born charges with their ground state (20 atoms, 36 k-points, further k-points of its own for the field's response): 4 s on one H100 GPU.", "phono3py and FourPhonon, phonon Boltzmann transport with three-phonon scattering and randomly sampled four-phonon processes, after a fit of force constants to given forces (20 atoms, 315 three-phonon q-points): 5.1 min on 16 vCPUs (AMD EPYC).", "Together these used 5.7 vCPU-hours and 4 s of an H100."]}}